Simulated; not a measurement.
{"formula": "Ti3AuC", "space_group": "Pm-3m", "property": "phonon-limited electrical resistivity", "method": {"name": "An attempt at harmonic phonons and their coupling to the electrons by linear response in PBEsol, with spin–orbit coupling", "program": "dft", "known_error": "In our tests on 16 heavy metals it gave 0.6 to 1.3 times the measured resistivities, and typically 0.85 times."}, "notes": ["The second relaxation has no spin–orbit coupling.", "It's in PBEsol since we don't run r²SCAN's linear response with spin–orbit coupling."], "structure": {"cell": {"a": 4.163}, "sites": [["Ti", "3c", 0, 0.5, 0.5], ["Au", "1a", 0, 0, 0], ["C", "1b", 0.5, 0.5, 0.5]], "relaxed_in": "r²SCAN", "starting_structure": "a calculated one from the Alexandria database"}, "values": {"resistivity_300K_microohm_cm": null}, "ground_state": {"method": "r²SCAN", "program": "dft", "energy_above_hull_meV_per_atom": 0, "magnetic_order": "none"}, "notes_on_the_results": {"notes": ["No value is given. In PBEsol it has an imaginary harmonic phonon, of 4.9i meV at q = (0.5, 0.5, 0.5) in the reciprocal axes of the cell that is given. The crystal may distort, or be held by its atoms' own motion, or the functional may be wrong. A mode this small can also come from too few k-points. Over the three modes of that frequency, Ti has 100% of the atoms' mean square displacement. Of the mean square motion between Ti and its nearest neighbours (C), nearly all is across the bonds. There were 2 runs, in which the phonons' mesh, the k-points and the Fermi surface's mesh stood for supercells of the following widths. At 12, 37 and 99 Å, some phonons came out imaginary between the calculated wavevectors. At 14, 43 and 115 Å, a calculated phonon was imaginary, at 4.9i meV. For the linear response, the crystal was first relaxed again in PBEsol, where its volume is 2.0% smaller."]}, "run_times": {"this_property": ["PBEsol single point, 2 runs (5 atoms): 3 s (128 k-points) and 4 s (1,372 k-points) on 4 vCPUs (Intel Xeon).", "PBEsol relaxation (5 atoms, 500 k-points, 5 steps): 7 s on 4 vCPUs (Intel Xeon).", "PBEsol+SOC DFPT electron–phonon coupling with its ground state, Boltzmann resistivity and Eliashberg equations, completed despite an imaginary phonon (5 atoms, 9×9×9 k-mesh, 3×3×3 q-mesh, 24×24×24 fine k- and q-mesh): 7.5 min on 60 vCPUs (Intel Xeon).", "PBEsol+SOC DFPT electron–phonon coupling with its ground state, Boltzmann resistivity and Eliashberg equations, stopped early after an imaginary phonon (5 atoms, 864 k-points, 32-point q-mesh): 2.5 min on 60 vCPUs (Intel Xeon).", "Together these used 10 vCPU-hours."]}}